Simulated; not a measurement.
{"formula": "In2S3", "space_group": "Cm", "property": "refractive index and optical absorption", "method": {"name": "r²SCAN+rVV10 by independent particles, moved to HSE06's gap, without excitons, local fields, phonons or spin–orbit coupling", "program": "dft", "known_error": "In our tests on 54 crystals with direct gaps over 1.2 eV, it missed the refractive index measured below the gap by 3% on average, while Abbe numbers were about a quarter too high, and absorption near the edge was often only half the measured."}, "notes": ["Local fields would lower the index and the absorption most for light polarised perpendicular to its layers. In our tests on four layered semiconductors, that index less the one within the layers was 0.2 to 0.6 too high, so a large birefringence may be half the real one, and a small one many times too small or of the wrong sign.", "The onsets share the error of HSE06's gap. In our tests on 150 semiconductors to which it gave 1 to 4 eV, HSE06 missed the measured gap by 0.3 eV on average, and was up to about 1 eV too narrow in ionic ones.", "Coordinates of k are in the reciprocal axes of the conventional cell.", "The remaining notes are on the crystal's structure and ground state.", "The gap in r²SCAN+rVV10 is typically 20 to 30% too narrow, by our tests."], "values": {"refractive_index_at_long_wavelengths": 2.65, "electronic_permittivity": 7.02, "refractive_index_at_589_nm": 2.91, "refractive_index_at_589_nm_by_polarisation": {"along a": 2.83, "along b": 2.87, "perpendicular to the ab plane": 3.02}, "birefringence_at_long_wavelengths": 0.037, "birefringence_at_589_nm": 0.181, "abbe_number": null, "onset_of_direct_absorption_at_1_per_μm_eV": 2.33, "onset_above_band_gap_eV": 0.45, "onset_of_direct_absorption_at_10_per_μm_eV": 3.04, "direct_absorption_at_589_nm_per_μm": 0, "efficiency_of_an_ideal_solar_cell_0.5_μm_thick_by_direct_absorption_percent": 12.1}, "measured": ["Measured on In2S3 (I41/amd): electronic permittivity 6.5.", "Measured on In2S3 (β, I41/amd): electronic permittivity 6.5 (300 K, n-type).", "Measured on In2S3 (γ, P-3m1): refractive index 2.84 (300 K, Sb-doped).", "Measured on In2S3 (γ, P-3m1): refractive index 3.06 (300 K, As-doped)."], "structure": {"cell": {"a": 6.677, "b": 3.782, "c": 9.303, "beta": 104.37}, "sites": [["In", "2a", 0, 0, 0], ["In", "2a", 0.182, 0, 0.5982], ["S", "2a", 0.3723, 0, 0.1347], ["S", "2a", 0.5312, 0, 0.799], ["S", "2a", 0.8062, 0, 0.4641]], "relaxed_in": "r²SCAN+rVV10", "starting_structure": "a calculated one from the Alexandria database"}, "ground_state": {"method": "r²SCAN+rVV10", "program": "dft", "energy_above_hull_meV_per_atom": 27, "magnetic_order": "none"}, "notes_on_the_results": {"notes": ["Every transition is moved up by 0.49 eV, which makes the least direct gap 2.28 eV, as in HSE06. The band gap in HSE06 is 1.88 eV, and without phonons nothing is absorbed between the two.", "The transition across r²SCAN+rVV10's least direct gap, at the zone-boundary point k = (1, 0, −0.5), is weak: its Kane energy 2|p|²/m is 0.04 eV, as a mean over polarisations. The first transition at that point whose mean Kane energy is 1 eV or more lies 0.39 eV higher.", "Some polarisation reaches 1 per μm at 2.31 eV, and at 2.68 eV all of them do, a spread of 0.36 eV. The first polarisation lies nearly perpendicular to the ab plane and the last along a, 84° apart.", "Up to 9 eV, the mean ε₂, smoothed, has peaks of 10 at 5.0 eV, 11 at 6.1 eV and 8.0 at 7.8 eV.", "The mean index rises by 0.2582 from 656 to 486 nm, for an Abbe number of 7.4, which doesn't count, since the crystal absorbs at or near those wavelengths.", "Sunlight (AM1.5G) offers 17.4 mA/cm² above the band gap of 1.88 eV, of which a film 500 nm thick on a mirror, with no reflection at its front, absorbs 8.4 by direct transitions. With only the radiative loss of a perfect absorber with that gap, a film's efficiency would be 12.1%. With so indirect a gap a real film also absorbs with a phonon's help, as silicon does, and could be far more efficient.", "The remaining notes are on the crystal's structure and ground state.", "The crystal lies 27 meV per atom above another structure of this formula, a measured one (COD 4000813) in space group I4_1/amd."]}, "run_times": {"this_property": ["HSE06 single point with band energies (5 atoms, 144 k-points, bands at 6 k-points): 21 s on 16 vCPUs (AMD EPYC).", "r²SCAN+rVV10 single point with independent-particle optics, 2 runs (5 atoms, 180 k-points): 16 s (1 k-point for the optics, 10 empty bands) and 2.9 min (22 empty bands) on 4 vCPUs (AMD EPYC).", "Together these used 18 vCPU-minutes."]}}